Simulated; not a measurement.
{"formula": "ZrTi5C3", "space_group": "C2/m", "property": "Bader charges", "method": {"name": "r²SCAN, with Bader's analysis of the density", "program": "our DFT code", "known_error": "In our tests on over 100 crystals, our DFT code's and VASP's mean charges of an element differed by 0.01 e in the median, and by about 0.3 e at most, in perchlorates, where our DFT code's match a calculation with all the electrons."}, "notes": ["Sites are numbered by element in the order of the structure's list, and are given only where an element's atoms differ by 0.05 e or more.", "A Bader charge is not an oxidation state: in a salt it's usually smaller, and in an alloy it also counts how the atoms share the space.", "Our own script averages the atoms' charges, and gives any maximum of the density on a bond between two like atoms of a non-metal or metalloid to those atoms.", "Electrons between the atoms, as in an electride, count as an atom's unless the density has a maximum there."], "values": {"mean_charges_e": {"Zr": 1.29, "Ti": 1.19, "C": -2.42}, "charges_of_unlike_sites_e": {"Ti1": 1.23, "Ti2": 1.19, "Ti3": 1.19, "Ti4": 1.18, "C1": -2.41, "C2": -2.39, "C3": -2.45, "C4": -2.4}, "mean_basin_volumes_Å3": {"Zr": 15.8, "Ti": 12.4, "C": 15.6}}, "structure": {"cell": {"a": 9.764, "b": 7.067, "c": 8.028, "beta": 115.85}, "sites": [["Zr", "4i", 0.105, 0, 0.3057], ["Ti", "4g", 0, 0.3004, 0], ["Ti", "4i", 0.2354, 0, 0.0311], ["Ti", "4i", 0.431, 0, 0.6335], ["Ti", "8j", 0.1652, 0.2004, 0.6723], ["C", "2a", 0, 0, 0], ["C", "2c", 0, 0, 0.5], ["C", "4i", 0.3339, 0, 0.8338], ["C", "4i", 0.344, 0, 0.3319]], "relaxed_in": "r²SCAN", "starting_structure": "a calculated one from the Alexandria database"}, "ground_state": {"method": "r²SCAN", "program": "our DFT code", "energy_above_hull_meV_per_atom": 71, "magnetic_order": "none"}, "run_times": {"this_property": ["Our DFT code, r²SCAN single point with Bader charges (18 atoms, 384 k-points): 28 s on 16 vCPUs (AMD EPYC)."]}}